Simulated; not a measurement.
{"title": "A matched pair for the selective deposition of Ru: Ru(EtCp)₂, with no inhibitor, on Ru(0001) and on SnO₂", "precursor": "Ru(EtCp)₂ [bis(ethylcyclopentadienyl)ruthenium]", "co-reactant": "H₂ [hydrogen]", "series": ["Selective deposition: each precursor, with no inhibitor, on two surfaces. The first is bare Ru(0001), and the second is hydroxylated rutile SnO₂(110), with 4.7 terminal OH and 4.7 bridging OH per nm²", "Selective deposition: Ru(EtCp)₂ [bis(ethylcyclopentadienyl)ruthenium], with no inhibitor, on two surfaces. The first is bare Ru(0001), and the second is each member in turn"], "method": "Plane-wave PAW DFT, on periodic slabs. Learned potentials quenched any glass and proposed the poses and paths, and r²SCAN+rVV10 refined the lowest, so it gives the structures, bond lengths and charges. The other functionals' energies are single points on those structures, with hybrids only where the slab has a gap. A lower pose or path may exist, and only a few sorts of first reaction were searched.", "known_errors": "Such calculations failed our test of whether they predict a measured selectivity. A kinetic rule, which we fixed beforehand, turned their energies into a call of growth on one surface, on the other, or with no selectivity. It was right for 22 of 50 published cases (44%), where always saying “no selectivity” is right for 25. Of the 25 selective cases it got 6 and had 3 backwards, and it called 9 of the other 25 selective. Where all the functionals agreed it was right for 19 of 38. On 24 further cases it got 11, as does that same guess. This tests the slabs, the energies and that rule together, and says nothing of any one energy's accuracy. The simpler comparisons of rates that are given here weren't tested themselves, and neither they nor the methods' agreement should be read as a forecast of whether or where a film grows. Each surface is one small, ideal patch, which is taken to stay as it is. A rate is that of the most reactive site that was found, however scarce, so a face with few such sites can seem as reactive as one with many. Steps, grain boundaries, dirt, later reactions, the precursor's decomposition in the gas and the growth of nuclei are left out, so a ratio of first steps' rates isn't a film's selectivity. This method's transition states missed our check against measurements: r²SCAN+rVV10 put 18 of 19, mostly of small molecules on silicon and metals, lower against the gas than experiments do, and was off by 0.38 eV on average (76% of their mean size, or 3.7 decades in a rate at 250 °C), and rev-vdW-DF2 by 0.30 eV (59%). A second check judged r²SCAN+rVV10's mean errors by pass marks that we fixed beforehand. Its measurements are mostly of small molecules, and its desorptions mostly of weakly bound ones, near 200 K. The 55 free-energy barriers to desorption from metals were 22% off, mostly too high, which passes, but is no better than guessing one value for all (rev-vdW-DF2 was 30% off, mostly too low, and misses). Without Au and Ag r²SCAN+rVV10's error is 32%, which would miss. The 31 on bare oxides and graphite were 18% off, which passes (rev-vdW-DF2 was 29% off, and misses). The 20 prefactors of desorption were 1.5 decades off, mostly too high, which only just passes, but is no better than guessing one value for all. The 16 free-energy barriers to a first reaction on metals were 26% off, mostly too low, which misses (rev-vdW-DF2 was 26% off, mostly too low, and misses). The 14 free-energy barriers to a layer's decomposition on metals were 51% off, mostly too high, which misses, and is no better than guessing one value for all (rev-vdW-DF2 was 50% off, and misses). The worst was four times too high, in a perfect layer that left its fragments no free site, and 3 more layers gave no value. The 10 chances that a precursor reacts at a collision were 4.2 decades off, too high in 8, which misses, and is no better than guessing one value for all (rev-vdW-DF2 was 4.0 decades off, too high in 8, and misses). About half of those references are our estimates from the dose that saturates a face, whereas the calculation is for its best site. The 12 chances that H₂ or CH₄ reacts at a collision with a metal were 1.6 decades off, too high in 12, which passes (rev-vdW-DF2 was 1.0 decades off, too high in 10, and passes). The 43 full layers' densities were 27% off, which misses. On metals the outcome was right for 42 of 43 molecules that react on heating, and 18 of 27 that leave whole, which misses. Another 5 of its slowest cases hadn't ended. No rate was checked for a precursor of Mo, Ru or Hf, on a native oxide, or for any precursor on a layer.", "definitions": "Energies are electronic ones, in eV, with no zero-point term. A binding energy, a top and a reaction energy count from the surface and the molecule apart, and are negative where they lie lower. A reaction's top is its highest saddle, or what stands in for one, and its products may lie higher still. Its barrier is that top above the whole molecule's bound state, as it's given. No barrier was searched between that state and the gas or a path's start, so the desorption barrier is taken as the binding's size. A reaction's values are those of the site where its path was followed, and its product may lie lower at another. A table of the fastest reaction's rates takes each method's own fastest at each temperature. A star marks what is bound to the surface, and ·H a molecule or ligand that has taken up a hydrogen.", "rates": {"about": "Rates are by transition-state theory, from each named method's energies on r²SCAN+rVV10's structures, with a value for each temperature. The spread is the range of the methods' logarithms. rev-vdW-DF2 and optB88-vdW are close kin, so their agreement shows little. Gases are ideal, with their translation, rigid rotation, symmetry number and spin. Calculated vibrations are r²SCAN+rVV10's harmonic ones, of the whole molecule and of the surface's light atoms that it engages. A small imaginary one counts as real, and any under 50 cm⁻¹ is raised to that. Estimated vibrations come from a rule of ours, which turns a gas's rigid motions into soft vibrations and is fitted to calculated ones, so their prefactors are only typical ones. On 919 calculated states, most of them outside that fit, it misses the free energy's thermal part by 12% on average (about 13-fold in a rate at 280 °C), and by far more with bulky ligands, so it's shifted to match a like calculated state where there is one. Every site is taken to cover 0.2 nm², to match the calculated one, to ignore its neighbours and to trap each molecule that strikes it while it's empty. Desorption follows from that by detailed balance. “At once” marks a constant over kT/h, about 10¹³ s⁻¹, where this theory fails and no spread is given. A reaction's rate is how fast an unreacted site is converted for good, if that were its only reaction. A product can fall back until its by-product leaves, or until a further step uses it up, which is assumed to take a second. Only the time that a site spends unreacted is counted, so a rate can exceed that step's. An H atom that splits off an arriving molecule on a metal is assumed not to return. The rate includes the wait for a molecule, so it can't exceed the collisions, and methods that all reach that limit may still differ on the barrier. Tunnelling, other conformers and a weakly bound molecule's free gliding are left out, so the spread isn't the whole error. These are single steps on an ideal face, and not rates of growth.", "celsius": [150, 250, 350], "pressures_Pa": {"precursor": 10, "co-reactant": 100}}, "surfaces": {"Ru(0001)": {"is": "bare Ru(0001)", "work_function_eV": {"r²SCAN+rVV10": 5.15}}, "SnO₂": {"is": "hydroxylated rutile SnO₂(110), with 4.7 terminal OH and 4.7 bridging OH per nm²", "note": "Binding on this face changes with the number of layers. On the bare slab, split water is bound about 0.1 eV (6%) more weakly than with five or six.", "slab's_band_edges_from_the_vacuum_eV": {"r²SCAN+rVV10": {"highest_filled": -7.49, "lowest_empty": -5.2}, "HSE06-D3(BJ)": {"highest_filled": -8.39, "lowest_empty": -5.0}}}}, "precursor_on_the_clean_surfaces": {"Ru(0001)": {"cell": "1.01 nm², 64 atoms before the gas, 3×3 k-points and 510 eV", "doubts": ["Some of these results are doubtful; see the notes after them."], "whole_molecule": {"held_by": "3 bonds between its Ru and the face's Ru and 5 bonds between its C and the face's Ru", "shortest_distances_Å": {"its Ru to the face's Ru": 2.56, "its C to the face's Ru": 2.14}, "its_most_stretched_bond": "Ru–C, by 114%", "bader_charge_of_the_bound_molecule_e": -0.38, "binding_energy_eV": {"r²SCAN+rVV10": -3.15, "rev-vdW-DF2": -2.7, "optB88-vdW": -2.62, "spread": "0.53 eV (17%)"}, "vibrations": "calculated", "desorption": {"log10_prefactor_per_second_at_250_C": 18.1, "log10_rate_constant_per_second": {"r²SCAN+rVV10": [-20.3, -13.0, -8.0], "rev-vdW-DF2": [-8.6, -4.3], "optB88-vdW": [-14.0, -7.9, -3.7]}}}, "fastest_reaction_by_r²SCAN+rVV10_at_250_C": {"equation": "Ru(EtCp)₂ → C₁₄H₁₇Ru* + H*, by C–H scission", "doubts": ["Its top is the highest structure on the lowest way through all that DFT's search calculated, and may be no true saddle.", "Some of these results are doubtful; see the notes after them."], "sort": "scission of one of its C–H bonds", "bader_charge_of_the_gas's_atoms_at_its_end_e": -0.59, "reaction_energy_eV": {"r²SCAN+rVV10": -3.94, "rev-vdW-DF2": -3.44, "optB88-vdW": -3.31, "spread": "0.63 eV (16%)"}, "vibrations": "calculated", "log10_prefactor_per_second_at_250_C": 13.0, "notes_on_the_results": {"doubts": ["An approximate top stands in for its transition state, so its rate is rough.", "On its path the molecule comes near its periodic image, so the values include that contact."]}}, "other_reactions": [{"equation": "Ru(EtCp)₂ → Ru(EtCp)* + EtCp*", "no_result": "DFT followed it, but its top, its product or its rate was unsound, so its values are left out. As calculated it wasn't clearly faster than those that are given, though it might be."}], "notes_on_the_results": {"doubts": ["The bound molecule comes within 2.3 Å of its periodic image, so its energy includes that contact.", "The bound molecule has a bond far longer than in the gas (Ru–C, by 114%), so it's only loosely called whole. Its binding, and the barriers that count from it, are those of a molecule that has already opened or partly come apart."]}}, "SnO₂": {"cell": "1.29 nm², 180 atoms before the gas, 1×1 k-points and 540 eV", "doubts": ["Some of these results are doubtful; see the notes after them."], "whole_molecule": {"held_by": "no bond or hydrogen bond, going by distances", "shortest_distances_Å": {"its H to the face's O": 2.5}, "bader_charge_of_the_bound_molecule_e": 0.15, "binding_energy_eV": {"r²SCAN+rVV10": -0.9, "rev-vdW-DF2": -0.84, "optB88-vdW": -1.18, "HSE06-D3(BJ)": -0.91, "spread": "0.34 eV (38%)"}, "vibrations": "calculated", "desorption": {"log10_prefactor_per_second_at_250_C": 17.4, "log10_rate_constant_per_second": {"r²SCAN+rVV10": [7.9, 9.7, 10.9], "rev-vdW-DF2": [8.6, 10.3, 11.4], "optB88-vdW": [4.6, 7.1, 8.7], "HSE06-D3(BJ)": [7.8, 9.6, 10.8], "spread": [4.0, 3.2, 2.7]}}}, "fastest_reaction_by_r²SCAN+rVV10_at_250_C": {"equation": "O–H* + Ru(EtCp)₂ → O–Ru(EtCp)* + EtCpH", "sort": "exchange of its EtCp with the face's O–H", "lengths_at_its_top_Å": {"O–H, parting": 1.16, "H–C, forming": 1.46, "Ru–O, forming": 2.18}, "vibrations": "calculated", "log10_prefactor_per_second_at_250_C": 13.5}, "notes_on_the_results": {"doubts": ["In r²SCAN+rVV10 the bound molecule closes the slab's gap, so part of an electron has probably moved between them, and the binding may depend more than usual on the cell and the functional."]}}}, "co_reactant_on_the_clean_surface": {"Ru(0001)": {"cell": "1.01 nm², 64 atoms before the gas, 3×3 k-points and 510 eV", "doubts": ["Some of these results are doubtful; see the notes after them."], "whole_molecule": {"held_by": "2 bonds between its H and the face's Ru", "shortest_distances_Å": {"its H to the face's Ru": 1.7}, "its_most_stretched_bond": "H–H, by 28%", "bader_charge_of_the_bound_molecule_e": -0.07, "binding_energy_eV": {"r²SCAN+rVV10": -0.68, "rev-vdW-DF2": -0.51, "optB88-vdW": -0.43, "spread": "0.25 eV (37%)"}, "vibrations": "calculated", "desorption": {"log10_prefactor_per_second_at_250_C": 14.7, "log10_rate_constant_per_second": {"r²SCAN+rVV10": [7.1, 8.5, 9.5], "rev-vdW-DF2": [9.1, 10.9], "optB88-vdW": [10.1, 11.0, 11.6]}}}, "fastest_reaction_by_r²SCAN+rVV10_at_250_C": {"equation": "H₂ → H* + H*", "doubts": ["Some of these results are doubtful; see the notes after them."], "sort": "scission of its H–H bond", "lengths_at_its_top_Å": {"H–H, parting": 1.17}, "bader_charge_of_the_gas's_atoms_at_its_end_e": -0.56, "barrier_eV": {"r²SCAN+rVV10": 0.02, "rev-vdW-DF2": 0.03, "optB88-vdW": 0.04, "spread": "0.02 eV"}, "top_eV": {"r²SCAN+rVV10": -0.66, "rev-vdW-DF2": -0.48, "optB88-vdW": -0.38, "spread": "0.28 eV (42%)"}, "reaction_energy_eV": {"r²SCAN+rVV10": -1.38, "rev-vdW-DF2": -1.17, "optB88-vdW": -1.04, "spread": "0.34 eV (25%)"}, "vibrations": "calculated", "notes_on_the_results": {"doubts": ["By r²SCAN+rVV10 at 250 °C its H could return within a second, so its rate holds only if that H is carried off."]}}, "log10_rate_of_the_fastest_reaction_per_site_per_second": {"r²SCAN+rVV10": [6.3, 6.2, 6.2], "rev-vdW-DF2": [6.3, 6.2, 6.2], "optB88-vdW": [6.3, 6.2, 6.2], "spread": [0.0, 0.0, 0.0]}, "notes_on_the_results": {"doubts": ["The bound molecule has a bond far longer than in the gas (H–H, by 28%), so it's only loosely called whole."]}}}, "comparison": {"about": "These are calculated steps on ideal slabs, and no forecast of whether or where a film grows, even where the methods agree. A rule that we built on such steps called 22 of 50 published cases of selective deposition rightly (44%), where always saying “no selectivity” gets 25. What follows comes from the same states as the rates above. The precursor's uptake is how often an empty site gains it for at least a second. Where the bound molecule stays that long, every collision is assumed to count, less any that a calculated saddle before that state turns back. Otherwise it's the collisions times the chance of its likeliest reaction that leaves its central atom there. It has a range where a product can fall back or carry that atom off, or where the whole molecule, if it ignored its neighbours, would fill most sites but leaves within a second, as the further step that uses that state up takes a second or no time. Where r²SCAN+rVV10 has a by-product leave within that second, its calculated exit is the further step, and gives no range.", "log10_of_the_precursor's_uptake_on_Ru(0001)_over_that_on_SnO₂": {"rev-vdW-DF2": [18.3, 15.6, 13.7], "optB88-vdW": [13.5, 11.7, 10.4]}, "at_250_C": "By r²SCAN+rVV10, on Ru(0001) the precursor binds by 3.2 eV and stays, and is assumed to be taken up at every collision, which is an upper limit, as any barrier on its way in is left out. On Ru(0001) its bound state already has a bond far longer than in the gas, and so is partly reacted. On SnO₂ the precursor is taken up by reacting (O–H* + Ru(EtCp)₂ → O–Ru(EtCp)* + EtCpH), at under 10^-10 s⁻¹. Its calculated uptake is at least tenfold faster on Ru(0001) by all 3 methods."}}